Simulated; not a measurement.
{"formula": "Sr3AlAs3", "space_group": "Cmce", "property": "self-trapping of a carrier as a small polaron", "of": {"carrier": "electron"}, "method": {"name": "r²SCAN+rVV10 supercell at one k-point, searched from several distortions in PBEsol, with the carrier's self-interaction avoided by taking its energy from an orbital of the distorted, neutral cell and its forces from a run with a twentieth of it", "program": "VASP 6.6.1, with our DFT code for the permittivities", "known_error": "In 34 cases in oxides and halides, of which only three were free holes, it agreed with measurement on whether a carrier traps itself."}, "notes": ["A starting distortion around a single atom was calculated for Sr and Al, and for no other element.", "Only a few of the crystal's bonds and sites were distorted, so a trap elsewhere isn't ruled out.", "The remaining notes are on the crystal's structure and ground state.", "The gap in r²SCAN+rVV10 is typically 20 to 30% too narrow, by our tests."], "caution": "The crystal's structure or ground state is in some doubt; see the notes after the results.", "values": {"trapping_energy_eV": 0.0}, "structure": {"cell": {"a": 19.129, "b": 6.564, "c": 12.688}, "sites": [["Sr", "8f", 0, 0.174, 0.1512], ["Sr", "16g", 0.1769, 0.1877, 0.8687], ["Al", "8d", 0.4153, 0, 0], ["As", "8f", 0, 0.2096, 0.3976], ["As", "16g", 0.1586, 0.2042, 0.6201]], "relaxed_in": "r²SCAN+rVV10", "starting_structure": "a measured one from the Crystallography Open Database"}, "ground_state": {"method": "r²SCAN+rVV10", "program": "our DFT code", "energy_above_hull_meV_per_atom": 0, "magnetic_order": "none"}, "notes_on_the_results": {"notes": ["The supercell has 56 atoms, and its images lie 10.1 Å apart. In that cell, at one mean-value k-point, away from Γ, VASP relaxed four starting distortions with PBEsol, in which none bound the electron, and then the likeliest of them with r²SCAN+rVV10. In r²SCAN+rVV10, at that k-point, the undistorted cell's lowest empty orbital is 68% on Sr, 20% on As and 12% on Al, counting only what lies within spheres about the atoms, which would miss much of it if it is s-like.", "No self-trapped electron was found. From the likeliest starting structure it spread too far to count as localised in both functionals, even when the forces that it exerts on the atoms were artificially increased. So the trapping energy is given as 0. A large polaron, wider than the cell, isn't ruled out.", "The remaining notes are on the crystal's structure and ground state.", "Learned potentials relaxed some other structures of this formula and put them higher, and DFT didn't calculate them, so one may still be lower."]}, "run_times": {"this_property": ["Our DFT code, r²SCAN single point (28 atoms, 12 k-points): 18 s on 4 vCPUs (AMD EPYC).", "Our DFT code, r²SCAN single point (28 atoms, 48 k-points): 16 s on 16 vCPUs (AMD EPYC).", "Our DFT code, r²SCAN single point with band energies (28 atoms, 12 k-points, bands at 31 k-points): 17 s on 16 vCPUs (AMD EPYC).", "Our DFT code, r²SCAN single point with band energies (28 atoms, 12 k-points, bands at 4 k-points): 22 s on 4 vCPUs (AMD EPYC).", "Our DFT code, r²SCAN DFPT Γ-point phonons, permittivity and Born charges with their ground state (28 atoms, 45 k-points, further k-points of its own for the field's response): 18 min on 16 vCPUs (AMD EPYC)."]}}